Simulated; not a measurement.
{"formula": "Ba2GeSi3O10", "space_group": "P2_1", "property": "electronic permittivity and Born charges", "method": {"name": "HSE06 perturbation theory, with the ions held, on the structure from r²SCAN", "program": "dft", "known_error": "In our tests of HSE06 on 19 crystals without moments, the electronic permittivity was typically 2% from the measured one, and at worst 35% too low."}, "notes": ["The indices and the reflectance, at normal incidence, hold well below the gap and above the vibrations, and the polarisability is by Clausius and Mossotti's relation. A single permittivity is a mean over directions, and the single index and the reflectance follow from the mean electronic permittivity. The principal indices are listed lowest first, and the birefringence is their spread.", "Tensors have x along a and y in the plane of a and b, and a Born tensor is that of the atom at its site's listed position, with a row for each direction of the field. An element's sites are numbered in the structure's order.", "The structure's stability wasn't tested in HSE06.", "The remaining notes are on the crystal's structure and ground state.", "The gap in r²SCAN is typically 20 to 30% too narrow, by our tests."], "structure": {"cell": {"a": 4.652, "b": 13.674, "c": 7.772, "beta": 90.14}, "sites": [["Ba", "2a", 0.0354, 0, 0.0022], ["Ba", "2a", 0.4606, 0.9133, 0.4984], ["Ge", "2a", 0.3893, 0.6405, 0.2963], ["Si", "2a", 0.1136, 0.277, 0.8048], ["Si", "2a", 0.1163, 0.2742, 0.204], ["Si", "2a", 0.3828, 0.641, 0.7064], ["O", "2a", 0.0064, 0.8693, 0.7071], ["O", "2a", 0.0238, 0.8714, 0.2782], ["O", "2a", 0.0751, 0.6759, 0.1862], ["O", "2a", 0.0935, 0.6781, 0.8073], ["O", "2a", 0.2105, 0.2987, 0.0046], ["O", "2a", 0.2808, 0.6159, 0.5088], ["O", "2a", 0.407, 0.237, 0.3045], ["O", "2a", 0.4041, 0.248, 0.6961], ["O", "2a", 0.4826, 0.0355, 0.7904], ["O", "2a", 0.493, 0.0454, 0.2066]], "relaxed_in": "r²SCAN", "starting_structure": "a calculated one from the Materials Project"}, "values": {"electronic_permittivity": 2.62, "refractive_index": 1.62, "principal_refractive_indices": [1.601, 1.623, 1.634], "birefringence": 0.032, "reflectance_below_the_gap": 0.056, "electronic_polarisability_Å3_per_formula_unit": 20.7, "electronic_permittivity_tensor": [[2.56, 0, 0], [0, 2.67, 0], [0, 0, 2.64]], "born_charges_e": [{"site": "Ba1", "mean": 2.64, "tensor": [[2.53, 0.01, -0.03], [0.19, 2.65, -0.1], [-0.03, -0.03, 2.74]]}, {"site": "Ba2", "mean": 2.63, "tensor": [[2.49, 0.02, 0.04], [0.16, 2.67, 0.12], [0.02, 0.07, 2.74]]}, {"site": "Ge", "mean": 3.14, "tensor": [[3.09, 0.09, 0.24], [-0.11, 3.16, -0.03], [-0.01, -0.09, 3.17]]}, {"site": "Si1", "mean": 3.13, "tensor": [[3.09, 0.28, -0.42], [-0.24, 3.16, 0.09], [0.05, 0.16, 3.13]]}, {"site": "Si2", "mean": 3.15, "tensor": [[3.05, 0.12, 0.31], [-0.13, 3.19, 0.03], [-0.08, -0.12, 3.2]]}, {"site": "Si3", "mean": 3.13, "tensor": [[3.01, 0.09, -0.31], [-0.13, 3.13, -0.02], [0.16, 0.16, 3.25]]}, {"site": "O1", "mean": -1.76, "tensor": [[-1.66, -0.15, 0.13], [-0.28, -1.88, 0.15], [0.2, 0.18, -1.75]]}, {"site": "O2", "mean": -1.79, "tensor": [[-1.65, -0.19, -0.16], [-0.35, -1.96, -0.07], [-0.24, -0.11, -1.77]]}, {"site": "O3", "mean": -1.79, "tensor": [[-2.11, 0.81, -0.32], [0.58, -1.99, -0.04], [-0.43, 0.1, -1.28]]}, {"site": "O4", "mean": -1.8, "tensor": [[-2.12, 0.77, 0.36], [0.62, -1.92, 0.02], [0.44, -0.1, -1.35]]}, {"site": "O5", "mean": -1.82, "tensor": [[-1.12, -0.01, -0.02], [0.04, -1.39, -0.03], [0, 0, -2.96]]}, {"site": "O6", "mean": -1.8, "tensor": [[-1.09, 0.03, 0.04], [0.05, -1.34, -0.03], [-0.07, -0.07, -2.96]]}, {"site": "O7", "mean": -1.79, "tensor": [[-2.12, 0.76, -0.37], [0.63, -1.92, -0.01], [-0.44, 0.09, -1.32]]}, {"site": "O8", "mean": -1.8, "tensor": [[-2.13, 0.61, 0.49], [0.58, -1.93, -0.01], [0.45, -0.03, -1.33]]}, {"site": "O9", "mean": -1.7, "tensor": [[-1.6, -0.15, 0.15], [-0.24, -1.77, 0.05], [0.19, 0.12, -1.72]]}, {"site": "O10", "mean": -1.77, "tensor": [[-1.66, -0.16, -0.13], [-0.28, -1.87, -0.14], [-0.22, -0.21, -1.8]]}]}, "ground_state": {"method": "r²SCAN", "program": "dft", "energy_above_hull_meV_per_atom": 17, "magnetic_order": "none"}, "run_times": {"this_property": ["HSE06 single point (32 atoms, 6 k-points): 34 s on 16 vCPUs (Intel Xeon).", "HSE06 DFPT permittivity and Born charges with their ground state (32 atoms, 6 k-points, further k-points of its own for the field's response): 62 s on 16 vCPUs (AMD EPYC).", "Together these used 26 vCPU-minutes."]}}